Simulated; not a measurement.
{"formula": "RbKBr2", "space_group": "P4/mmm", "property": "band gap", "method": {"name": "HSE06, without phonons or spin–orbit coupling, but for the values that name the coupling", "program": "dft"}, "notes": ["The change that spin–orbit coupling makes to the gap is from HSE06 made self-consistent with it."], "caution": "The crystal's structure or ground state is in some doubt; see the notes after the results.", "values": {"band_gap_eV": 5.56, "gap_type": "direct", "valence_top_at": "Γ", "conduction_bottom_at": "Γ", "least_direct_gap_eV": 5.56, "band_gap_with_spin_orbit_eV": 5.38, "least_direct_gap_with_spin_orbit_eV": 5.38}, "structure": {"cell": {"a": 4.744, "c": 6.708}, "sites": [["Rb", "1a", 0, 0, 0], ["K", "1d", 0.5, 0.5, 0.5], ["Br", "1b", 0, 0, 0.5], ["Br", "1c", 0.5, 0.5, 0]], "relaxed_in": "r²SCAN+rVV10", "starting_structure": "a calculated one from the Open Quantum Materials Database"}, "ground_state": {"method": "r²SCAN+rVV10", "program": "dft", "energy_above_hull_meV_per_atom": 11, "band_gap_eV": 4.91, "magnetic_order": "none"}, "notes_on_the_results": {"notes": ["The remaining notes are on the crystal's structure and ground state.", "Another structure of this formula, one from Alexandria in space group R-3m, lies 6 meV per atom below the crystal."], "on_the_method": {"known_error": "In our tests on ten ionic halides to which it gave 4 to 6 eV, HSE06 was 1.1 to 2.6 eV narrower than the measured band gap."}}, "run_times": {"this_property": ["HSE06 single point (4 atoms, 32 k-points): 9 s on 16 vCPUs (Intel Xeon).", "r²SCAN+SOC single point with band energies (4 atoms, 36 k-points, with a search for the band edges over many further k-points): 10 s on 16 vCPUs (Intel Xeon).", "HSE06+SOC single point (4 atoms, 32 k-points): 34 s on 16 vCPUs (Intel Xeon).", "r²SCAN single point, 2 runs (4 atoms): 7 s (64 k-points) and 7 s (256 k-points) on 4 vCPUs (Intel Xeon).", "r²SCAN single point with band energies, 2 runs (4 atoms, 64 k-points): 5 s (bands at 3 k-points) and 8 s (bands at 61 k-points) on 4 vCPUs (Intel Xeon).", "Together these used 16 vCPU-minutes."]}}